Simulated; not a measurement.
{"formula": "BaSrBiSbO6", "space_group": "P-1", "property": "refractive index and optical absorption", "method": {"name": "r²SCAN with spin–orbit coupling, by independent particles, with the shift that would give HSE06's gap without the coupling, and without excitons, local fields or phonons", "program": "dft", "known_error": "In our tests it missed 15 measured gaps of compounds of Tl, Pb or Bi by 0.4 eV on average, mostly too low, and eight refractive indices were 4% too high."}, "notes": ["Each transition is smeared by 0.1 eV, which limits how well an onset is placed.", "The remaining notes are on the crystal's structure and ground state.", "With spin–orbit coupling a gap in r²SCAN is usually too narrow, so it needn't be nearer the real one than the gap without."], "structure": {"cell": {"a": 5.999, "b": 6.007, "c": 8.468, "alpha": 89.58, "beta": 89.41, "gamma": 89.85}, "sites": [["Ba", "2i", 0.0041, 0.5198, 0.2505], ["Sr", "2i", 0.4905, 0.0302, 0.2476], ["Bi", "1a", 0, 0, 0], ["Bi", "1h", 0.5, 0.5, 0.5], ["Sb", "1b", 0, 0, 0.5], ["Sb", "1e", 0.5, 0.5, 0], ["O", "2i", 0.0861, 0.9965, 0.7289], ["O", "2i", 0.2075, 0.2542, 0.462], ["O", "2i", 0.2378, 0.299, 0.0275], ["O", "2i", 0.2557, 0.7955, 0.4502], ["O", "2i", 0.3098, 0.7691, 0.0454], ["O", "2i", 0.439, 0.5389, 0.77]], "relaxed_in": "r²SCAN", "starting_structure": "a calculated one from the Alexandria database"}, "values": {"refractive_index_at_long_wavelengths": 2.17, "electronic_permittivity": 4.7, "refractive_index_at_589_nm": 2.27, "refractive_index_at_589_nm_by_polarisation": {"at 43° from c": 2.25, "at 49° from b": 2.26, "at 36° from a": 2.28}, "birefringence_at_long_wavelengths": 0.028, "birefringence_at_589_nm": 0.033, "abbe_number": 15, "onset_of_direct_absorption_at_1_per_μm_eV": 3.5, "onset_above_band_gap_eV": 0.91, "onset_of_direct_absorption_at_10_per_μm_eV": 3.67, "direct_absorption_at_589_nm_per_μm": 0, "efficiency_of_an_ideal_solar_cell_0.5_μm_thick_by_direct_absorption_percent": 1.0}, "ground_state": {"method": "r²SCAN", "program": "dft", "energy_above_hull_meV_per_atom": 19, "magnetic_order": "none"}, "notes_on_the_results": {"notes": ["Every transition is moved up by 0.67 eV, which without the coupling would make the least direct gap 3.88 eV, as in HSE06. The coupling narrows r²SCAN's least direct gap by 0.63 eV, to 2.58 eV, which the shift makes 3.25 eV. It narrows r²SCAN's band gap by 0.32 eV, and the same change turns the 2.91 eV in HSE06 into 2.59 eV.", "The polarisations' onsets lie close together: their spread, from where one reaches 1 per μm to where all do, is 0.05 eV.", "Up to 10 eV, the mean ε₂, smoothed by 0.1 eV, has peaks of 6.0 at 4.0 eV, 5.8 at 5.4 eV and 3.7 at 7.3 eV.", "Sunlight (AM1.5G) offers 5.2 mA/cm² above the band gap of 2.59 eV, of which a film 500 nm thick on a mirror, with no reflection at its front, absorbs 0.5 by direct transitions. With only the radiative loss of a perfect absorber with that gap, a film's efficiency would be 1.0%. With so indirect a gap a real film also absorbs with a phonon's help, as silicon does, and could be far more efficient.", "Without the coupling, by the same functional and shift, absorption would reach 1 per μm at 3.88 eV, which is 0.97 eV above its band gap of 2.91 eV; the index at 589 nm would be 2.21; the Abbe number would be 18.9; a film's efficiency would be 0.1%.", "The remaining notes are on the crystal's structure and ground state.", "Without spin–orbit coupling, a wide gap in r²SCAN of an oxide of Bi is typically within about 10% of the measured edge of absorption."]}, "run_times": {"this_property": ["r²SCAN single point (20 atoms, 36 k-points): 14 s on 4 vCPUs (AMD EPYC).", "HSE06 single point with band energies (20 atoms, 32 k-points, bands at 2 k-points): 61 s on 16 vCPUs (AMD EPYC).", "r²SCAN+SOC single point with band energies (20 atoms, 36 k-points, with a search for the band edges over many further k-points): 22 s on 16 vCPUs (AMD EPYC).", "r²SCAN+SOC single point with independent-particle optics (20 atoms, 60 k-points, 480-point k-mesh for the optics, 340 bands): 12 min on 16 vCPUs (AMD EPYC).", "r²SCAN single point with independent-particle optics, 2 runs (20 atoms, 60 k-points, 170 bands): 30 s (k·p interpolation between the k-points) and 70 s (480-point k-mesh for the optics) on 16 vCPUs (AMD EPYC).", "Together these used 4.0 vCPU-hours."]}}